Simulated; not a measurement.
{"formula": "KCe2AgSe4", "space_group": "Cmcm", "property": "orbital make-up of the electronic states", "method": {"name": "r²SCAN+rVV10, with Löwdin's projections of the states", "program": "our DFT code", "known_error": "In our tests on 61 crystals, our DFT code and VASP agreed within 0.05 eV on a centre and 1 point on a share nine times in ten, but another choice of orbitals often changes a share by 10 to 60% of itself, and typically moves a centre by 0.1 eV, or by 0.3 for an early metal's d and 0.7 for a metal's p."}, "notes": ["Our DFT code projects the states on free atoms' orbitals, made orthogonal by Löwdin's method, and our own script averages over energy, so counts and shares are approximate.", "A shell's centre is the mean energy of the middle 80% of its filled states, over all its element's atoms, and its marks are the means around their 10% and 90% points. Its count includes its share of the bonds, so a formally empty shell has one too.", "Energies are from the valence-band top, and states are counted down to −12 eV, or −17 for K 3p, Ce 5d and Se 4p. A shell may have gaps between its marks, so its centre is a mean and needn't be a level. Weight in a distant band can pull a mark far out, and the centre too.", "The shares of the highest filled and the lowest empty state are means over any states that are degenerate with them. Those within 0.3 eV can differ, since a flatter band nearby can outweigh that state.", "The rest of the states lies in shells that aren't named, such as most elements' outer s, or in no orbital, as between the atoms. Most metals' empty p shells aren't projected on, so their neighbours' counts and shares take in part of that weight.", "The d shell of Ce is wide enough to take in part of the neighbours' states, so its weight in the filled states can be too high.", "These states are calculated without spin–orbit coupling, which would split Ce 4f and Se 4p.", "The remaining notes are on the crystal's structure and ground state.", "r²SCAN leaves the 4f electron of trivalent Ce at the Fermi level, which can make an insulator a metal. A partly filled 4f shell has several states in r²SCAN, and a calculation can end in one that is up to 0.1 eV per atom above the lowest.", "Beside the open 4f shell of trivalent Ce, Eu or Yb, the gap in r²SCAN+rVV10 usually opens at the 4f levels, and was 4 to 8 times too narrow in our tests on five oxides.", "r²SCAN+rVV10 can choose the wrong magnetic order, or give one to a crystal that really has none."], "structure": {"cell": {"a": 4.323, "b": 14.289, "c": 14.896}, "sites": [["K", "4c", 0, 0.1175, 0.25], ["Ag", "4c", 0, 0.8438, 0.25], ["Ce", "8f", 0, 0.3674, 0.0657], ["Se", "4a", 0, 0, 0], ["Se", "4c", 0, 0.4479, 0.25], ["Se", "8f", 0, 0.2677, 0.6092]], "relaxed_in": "r²SCAN+rVV10", "starting_structure": "a calculated one from the Alexandria database"}, "values": {"filled_shells": {"K 3p": {"electrons_per_atom": 6.0, "centre_eV": -14.22, "lower_mark_eV": -14.3, "upper_mark_eV": -14.0}, "Ag 4d": {"electrons_per_atom": 9.8, "centre_eV": -4.57, "lower_mark_eV": -5.2, "upper_mark_eV": -2.3}, "Ce 5d": {"electrons_per_atom": 1.8, "centre_eV": null, "lower_mark_eV": null, "upper_mark_eV": -2.0}, "Ce 4f": {"electrons_per_atom": 1.2, "centre_eV": -0.23, "lower_mark_eV": -2.0, "upper_mark_eV": 0.0}, "Se 4p": {"electrons_per_atom": 4.7, "centre_eV": -2.77, "lower_mark_eV": -4.6, "upper_mark_eV": -1.6}}, "shares_within_0.3_eV_of_the_valence_band_top_percent": {"Ce 4f": 99}, "shares_within_0.3_eV_of_the_conduction_band_bottom_percent": {"Ce 4f": 49, "Ce 5d": 44, "Se 4p": 3, "the rest": 3}, "shares_of_the_highest_filled_state_percent": {"Ce 4f": 100}, "shares_of_the_lowest_empty_state_percent": {"Ce 5d": 71, "Ce 4f": 16, "Se 4p": 6, "Ag 4d": 1, "the rest": 6}}, "ground_state": {"method": "r²SCAN+rVV10", "program": "our DFT code", "energy_above_hull_meV_per_atom": 0, "magnetic_order": "antiferromagnetic"}, "notes_on_the_results": {"notes": ["Part of Ce 5d lies far down, among the s bands, which pull its lower mark down to −11.3 eV, and can pull its centre too, which comes out at −3.76 eV, so neither is given as a value.", "The highest energy at which K 3p holds most of the states is −14.14 eV, and the next band begins 0.70 eV above that."]}, "run_times": {"this_property": ["Our DFT code, r²SCAN+rVV10 single point with density of states (16 atoms, 147 k-points, 784-point k-mesh for the density of states, spin-polarised): 5.8 min on 16 vCPUs (AMD EPYC)."]}}